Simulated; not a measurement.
{"material": "amorphous SiO₂/largely crystalline HfO₂ with an oxide layer of 50% Yb and 50% Zr, at 3.6×10¹⁴ cations/cm²", "family": "thinner and thicker dipole layers between amorphous silica and largely crystalline hafnia", "design": {"dopant": "Zr", "codopant": "Yb", "share": 50, "cations": 4}, "added_cations_1e14_per_cm2": {"Yb": 1.81, "Zr": 1.81}, "method": "Learned potentials made this structure. NEP89 quenched the two films, and PET-MAD relaxed them, and then, with every mass set to 25 u, melted the middle of the stack at 5000 K, held it at 3200 K for 4.5 ps, cooled it to 1400 K in 9 ps and then to 100 K, and relaxed it. r²SCAN in VASP at 420 eV (PAW, Γ point, dipole correction) then relaxed it for up to 12 steps, towards 0.12 eV/Å. Atoms tagged 0 stayed where the potentials put them, and those tagged 2 moved as one body. A threshold shift is the vacuum step of a blank, which is the same stack with a layer of HfO₂, less this stack's. The learned potential is poor for open 4f shells, so it melted Lu in place of Yb, and only the DFT relaxation tells the two apart. There Yb is trivalent, with its 4f electrons held in the core, so their levels are left out of the gap. Our DFT code has no PAW file of Eu, Gd or Yb with 4f in the core, so VASP calculated these cells. The undoped ones are our DFT code's. The blank's layer has as many cations as this one. What HSE06 adds to the blank is taken from a blank with eight. No cell was tested for whether bonds still join the silica to the hafnia.", "check_against_measurements": "At this dose the method failed its check. With La, Al and Y, mean shifts from the blank were 0.165 V off, where predicting no shift gives 0.166, though the three came out in the measured order. From the stack with no layer, which wasn't the check's zero, they were 0.05 V off. The measured values were interpolated or scaled from other doses, and the other elements and quantities are unchecked at this one. No measured shift was compared for Yb. No measured shift was compared for Zr.", "limits": "There is no silicon channel, gate metal or fixed charge, and the layer was put at the interface by hand. The potentials have no explicit long-range electrostatics. PET-MAD's energies favour large dipoles more than r²SCAN's do, so it probably exaggerates differences between layers. The slab's free faces can set its gap. The melt's height is fixed by an assumed volume for each oxide, which the added thickness mostly repeats.", "note": "This is one small glass. Its step scatters from glass to glass by 0.6 to 1.2 V, depending on the layer, so only the mean of many is a prediction. A state's shares are of its weight inside VASP's PAW spheres, and another division would give other shares.", "zero_of_the_shifts": "The blank only adds HfO₂ to HfO₂, which should shift nothing, yet its vacuum step lies 0.21 ± 0.05 V from that of the stack with no layer, for an unknown cause. So the zero of these shifts is unsure by about that much, and those from the blank were mostly more negative than the measured ones. This layer's mean shift is negative from the blank and positive from the stack with no layer, so the calculation doesn't show which way it moves a threshold.", "threshold_shift_of_all_cells_V": {"mean": -0.121, "standard_error": 0.069, "cells": 128, "mean_from_the_stack_with_no_layer": 0.092}, "r2SCAN": {"vacuum_step_hafnia_less_silica_eV": -1.864, "slab_gap_eV": 3.987, "highest_filled_state_shares": {"Si": 0.0, "O": 0.91, "Hf": 0.09, "Yb": 0.0, "Zr": 0.0}, "lowest_empty_state_shares": {"Si": 0.0, "O": 0.14, "Hf": 0.84, "Yb": 0.01, "Zr": 0.0}, "threshold_shift_V": -0.544, "largest_force_left_eV_per_angstrom": 0.725, "dopants": {"Yb": {"effective_coordination_number": 5.22, "oxygen_bond_angstrom": 2.212, "share_of_its_oxygens_on_Si": 0.2, "share_of_its_oxygens_on_Hf": 0.9}, "Zr": {"effective_coordination_number": 4.83, "oxygen_bond_angstrom": 2.071, "share_of_its_oxygens_on_Si": 0.45, "share_of_its_oxygens_on_Hf": 0.55}}, "Si_O_Si_bridges": 42, "oxygens_on_one_Si": 12, "O_O_bonds": 0}, "structure_from_the_learned_potentials": {"cell_angstrom": [10.5, 10.5, 28.0], "elements": "Si O O O O O Si O O O O O Si Si O Si O O O Si O O O Si O Si Si Si O O Si Si O Si Si Si O O O Si Si O Si O O Si O O O O O Si O Si O O O O Si O Si O Si O O O O O O O O O O O O O O O Hf Hf O O O O O Hf Hf Hf Hf O O O O O O O Hf O Hf Hf O Hf O Hf Hf O O O O O Hf O O O O O O Hf O O O Hf O O Hf Hf O Hf O O Hf O Hf Hf O Hf O O O O O O Hf Hf Yb Yb O O O O O O Zr O Zr", "tags": "11011111001111111000010010000111011000100000100000101010101000101110011111122212122121211121221121222221222111211212211212111112221221221112221111111111111", "positions_angstrom": [[0.538, 1.158, 11.664], [1.169, 4.761, 12.485], [5.498, 1.942, 7.832], [7.295, 5.929, 11.95], [7.026, 2.061, 13.924], [3.604, 8.07, 9.781], [2.552, 6.932, 9.403], [6.529, 7.124, 16.867], [8.62, 5.064, 6.733], [3.021, 6.167, 8.039], [5.521, 4.121, 13.431], [6.962, 3.422, 11.371], [4.876, 8.655, 10.563], [6.141, 2.817, 12.709], [5.329, 7.702, 11.775], [1.934, 7.756, 14.608], [10.478, 2.402, 12.621], [2.45, 4.68, 5.83], [6.457, 4.384, 8.061], [3.416, 8.642, 6.294], [3.221, 0.674, 7.472], [7.98, 5.555, 9.458], [1.993, 8.897, 7.089], [6.089, 3.212, 7.01], [9.582, 4.398, 13.96], [8.752, 9.887, 7.355], [2.376, 6.126, 6.524], [6.188, 8.374, 7.844], [5.011, 3.895, 6.007], [1.931, 10.319, 16.343], [1.401, 6.27, 11.968], [3.787, 1.047, 11.383], [9.232, 0.253, 6.055], [7.824, 4.802, 10.928], [10.257, 4.014, 12.531], [0.744, 7.982, 7.616], [3.233, 3.182, 7.825], [9.786, 8.64, 7.527], [1.094, 7.603, 9.135], [7.53, 5.58, 7.848], [8.826, 3.444, 6.634], [0.48, 1.343, 7.672], [0.002, 1.269, 6.113], [3.533, 9.895, 5.263], [2.364, 6.012, 10.698], [3.462, 3.5, 6.226], [7.404, 2.807, 6.162], [4.726, 8.61, 7.227], [8.807, 0.345, 8.674], [3.287, 2.171, 5.319], [7.747, 4.883, 16.023], [3.953, 1.818, 8.374], [0.05, 0.978, 14.827], [2.821, 0.724, 5.866], [2.118, 7.121, 13.138], [9.991, 2.781, 5.706], [3.826, 1.734, 9.93], [9.069, 2.975, 8.176], [6.654, 7.257, 12.599], [6.768, 6.92, 7.426], [9.789, 1.638, 8.733], [0.836, 6.633, 6.686], [0.511, 10.199, 15.615], [7.237, 9.408, 7.181], [4.402, 10.058, 11.209], [0.015, 1.676, 10.185], [2.199, 1.087, 11.799], [3.229, 7.18, 5.612], [1.272, 0.677, 5.352], [9.356, 4.39, 11.263], [4.662, 0.438, 17.11], [6.072, 8.681, 9.442], [9.327, 7.235, 17.118], [8.931, 5.101, 19.035], [6.477, 9.488, 15.645], [10.108, 5.466, 22.688], [2.05, 5.472, 22.727], [7.619, 3.724, 20.919], [9.546, 5.764, 15.675], [0.902, 0.216, 22.308], [8.957, 2.161, 19.06], [10.145, 3.716, 20.73], [2.052, 8.965, 22.727], [6.354, 8.702, 18.783], [4.852, 5.478, 22.669], [2.537, 0.166, 18.177], [3.483, 8.971, 21.192], [7.835, 3.727, 18.022], [2.749, 5.84, 17.142], [9.744, 9.901, 16.668], [4.854, 1.977, 22.67], [1.006, 9.264, 18.683], [10.144, 7.218, 20.731], [4.893, 7.223, 20.71], [10.058, 3.917, 16.687], [6.214, 2.234, 18.596], [8.736, 5.474, 21.215], [6.134, 6.883, 14.117], [8.735, 1.974, 21.214], [0.903, 7.218, 22.309], [7.621, 7.226, 20.919], [6.144, 0.226, 22.302], [4.852, 8.975, 22.666], [5.104, 7.926, 15.58], [0.904, 3.717, 22.309], [2.364, 0.218, 20.909], [4.892, 3.721, 20.714], [2.71, 3.877, 17.436], [0.917, 1.47, 18.392], [6.177, 4.91, 18.377], [6.145, 3.725, 22.302], [7.942, 2.253, 16.492], [7.44, 0.173, 17.725], [7.292, 5.476, 22.732], [3.593, 1.818, 19.106], [2.367, 3.721, 20.912], [10.108, 8.974, 22.686], [9.764, 0.345, 18.555], [4.251, 5.777, 15.66], [2.054, 1.967, 22.727], [7.735, 8.461, 12.509], [6.145, 7.225, 22.299], [4.026, 7.485, 17.396], [1.412, 6.62, 15.693], [5.439, 6.852, 18.647], [7.772, 8.722, 17.19], [3.759, 9.392, 19.135], [3.484, 1.97, 21.195], [7.295, 1.977, 22.737], [7.617, 0.227, 20.92], [4.572, 3.496, 18.381], [7.292, 8.977, 22.733], [3.483, 5.473, 21.194], [5.63, 0.139, 18.824], [2.364, 7.221, 20.908], [8.735, 8.976, 21.213], [8.937, 8.941, 19.091], [0.733, 8.929, 14.521], [3.825, 5.488, 19.041], [4.892, 0.224, 20.714], [10.112, 1.968, 22.683], [10.143, 0.214, 20.728], [0.027, 7.545, 18.71], [5.872, 4.809, 15.193], [9.24, 2.521, 14.906], [0.541, 3.695, 18.56], [5.33, 3.166, 16.298], [9.312, 7.15, 14.322], [3.338, 8.454, 14.905], [10.367, 10.262, 12.088], [1.128, 5.918, 18.391], [4.864, 1.851, 12.305], [6.307, 1.244, 16.081], [0.044, 7.106, 11.677], [9.686, 8.454, 12.826]]}, "structure_after_r2SCAN": {"cell_angstrom": [10.5, 10.5, 28.0], "elements": "Si O O O O O Si O O O O O Si Si O Si O O O Si O O O Si O Si Si Si O O Si Si O Si Si Si O O O Si Si O Si O O Si O O O O O Si O Si O O O O Si O Si O Si O O O O O O O O O O O O O O O Hf Hf O O O O O Hf Hf Hf Hf O O O O O O O Hf O Hf Hf O Hf O Hf Hf O O O O O Hf O O O O O O Hf O O O Hf O O Hf Hf O Hf O O Hf O Hf Hf O Hf O O O O O O Hf Hf Yb Yb O O O O O O Zr O Zr", "tags": "11011111001111111000010010000111011000100000100000101010101000101110011111122212122121211121221121222221222111211212211212111112221221221112221111111111111", "positions_angstrom": [[0.546, 1.21, 11.666], [1.251, 4.732, 12.385], [5.498, 1.942, 7.832], [7.34, 5.918, 11.913], [6.929, 1.939, 13.87], [3.571, 8.168, 9.782], [2.587, 6.966, 9.389], [6.725, 7.224, 16.758], [8.62, 5.064, 6.733], [3.021, 6.167, 8.039], [5.69, 4.178, 13.451], [7.002, 3.403, 11.347], [4.878, 8.695, 10.56], [6.15, 2.833, 12.682], [5.356, 7.695, 11.729], [2.14, 7.793, 14.501], [10.491, 2.459, 12.629], [2.45, 4.68, 5.83], [6.457, 4.384, 8.061], [3.416, 8.642, 6.294], [3.221, 0.674, 7.472], [7.993, 5.56, 9.438], [1.993, 8.897, 7.089], [6.089, 3.212, 7.01], [9.665, 4.534, 13.884], [8.752, 9.887, 7.355], [2.376, 6.126, 6.524], [6.188, 8.374, 7.844], [5.011, 3.895, 6.007], [2.203, 10.251, 16.265], [1.562, 6.248, 11.936], [3.786, 1.08, 11.386], [9.232, 0.253, 6.055], [7.853, 4.787, 10.893], [10.299, 4.072, 12.463], [0.744, 7.982, 7.616], [3.233, 3.182, 7.825], [9.786, 8.64, 7.527], [1.102, 7.59, 9.134], [7.53, 5.58, 7.848], [8.826, 3.444, 6.634], [0.48, 1.343, 7.672], [0.002, 1.269, 6.113], [3.533, 9.895, 5.263], [2.504, 5.996, 10.655], [3.462, 3.5, 6.226], [7.404, 2.807, 6.162], [4.726, 8.61, 7.227], [8.807, 0.345, 8.674], [3.287, 2.171, 5.319], [7.975, 4.988, 16.04], [3.953, 1.818, 8.374], [0.487, 1.062, 14.738], [2.821, 0.724, 5.866], [2.341, 7.034, 13.102], [9.991, 2.781, 5.706], [3.809, 1.728, 9.921], [9.069, 2.975, 8.176], [6.712, 7.268, 12.514], [6.768, 6.92, 7.426], [9.789, 1.638, 8.733], [0.836, 6.633, 6.686], [0.795, 10.219, 15.502], [7.237, 9.408, 7.181], [4.456, 10.104, 11.244], [0.011, 1.709, 10.188], [2.199, 1.111, 11.799], [3.229, 7.18, 5.612], [1.272, 0.677, 5.352], [9.399, 4.406, 11.191], [4.938, 0.588, 16.969], [6.066, 8.7, 9.434], [9.511, 7.353, 17.048], [9.148, 5.152, 18.882], [6.695, 9.566, 15.545], [10.345, 5.591, 22.54], [2.288, 5.597, 22.58], [7.856, 3.849, 20.772], [9.717, 5.9, 15.634], [1.14, 0.341, 22.16], [9.205, 2.276, 18.928], [10.382, 3.84, 20.583], [2.289, 9.09, 22.58], [6.569, 8.836, 18.639], [5.09, 5.603, 22.522], [2.767, 0.269, 18.065], [3.72, 9.096, 21.045], [7.963, 3.804, 17.969], [2.946, 5.944, 17.069], [9.987, 9.987, 16.524], [5.091, 2.102, 22.523], [1.225, 9.396, 18.591], [10.382, 7.343, 20.584], [5.131, 7.348, 20.563], [10.459, 4.071, 16.484], [6.461, 2.382, 18.59], [8.973, 5.598, 21.068], [6.27, 6.944, 14.066], [8.973, 2.099, 21.067], [1.14, 7.343, 22.162], [7.858, 7.35, 20.772], [6.381, 0.351, 22.155], [5.09, 9.1, 22.519], [5.297, 8.046, 15.51], [1.142, 3.842, 22.162], [2.602, 0.343, 20.762], [5.13, 3.846, 20.567], [2.914, 3.988, 17.383], [1.132, 1.568, 18.199], [6.368, 5.045, 18.306], [6.383, 3.85, 22.155], [8.191, 2.387, 16.352], [7.701, 0.296, 17.59], [7.53, 5.6, 22.584], [3.832, 1.927, 18.975], [2.605, 3.846, 20.765], [10.345, 9.099, 22.539], [9.984, 0.452, 18.413], [4.464, 5.841, 15.662], [2.292, 2.092, 22.58], [7.807, 8.452, 12.398], [6.383, 7.35, 22.152], [4.205, 7.621, 17.294], [1.592, 6.726, 15.642], [5.635, 6.993, 18.518], [7.975, 8.832, 17.081], [3.999, 9.527, 19.008], [3.722, 2.095, 21.048], [7.533, 2.102, 22.59], [7.854, 0.352, 20.773], [4.788, 3.618, 18.276], [7.53, 9.102, 22.586], [3.721, 5.598, 21.047], [5.89, 0.306, 18.673], [2.602, 7.346, 20.76], [8.972, 9.101, 21.066], [9.167, 9.068, 18.962], [0.95, 8.964, 14.38], [4.032, 5.622, 18.919], [5.129, 0.349, 20.566], [10.35, 2.092, 22.536], [10.381, 0.339, 20.581], [0.261, 7.685, 18.589], [6.103, 4.942, 15.166], [9.807, 2.698, 15.055], [0.761, 3.808, 18.456], [5.613, 3.295, 16.273], [9.416, 7.295, 14.313], [3.551, 8.49, 14.767], [10.361, 10.321, 12.083], [1.32, 6.036, 18.305], [4.816, 1.967, 12.272], [6.57, 1.352, 15.832], [0.21, 7.115, 11.7], [9.756, 8.484, 12.75]]}, "run_times": ["melt and quench of 2 cells with the learned potential PET-MAD, 64 runs (155 atoms): 2,494 to 3,785 s each on 4 vCPUs (AMD EPYC, Intel Xeon).", "r²SCAN relaxation in VASP, 128 runs (155 atoms): 905 to 5,719 s each on 16 vCPUs (AMD EPYC, Intel Xeon).", "HSE06 single point in VASP, 4 runs (155 atoms): 1,157 to 1,692 s each on 16 vCPUs (AMD EPYC, Intel Xeon)."]}